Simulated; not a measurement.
{"formula": "NaCeSe2", "space_group": "R-3m", "property": "band gap and magnetic moments under pressure", "method": {"name": "r²SCAN+rVV10, from cells of slightly less and more volume with the shape and atoms relaxed, at 0 K", "program": "our DFT code", "known_error": "In our tests of r²SCAN on nine mostly stiff crystals without moments, the gap's dE/d ln V was on average 1.0 eV from the measured one and its dE/dP 7 meV per GPa, though a soft crystal's error per GPa can be many times that, and those tests say nothing of a magnet's slopes."}, "notes": ["The remaining notes are on the crystal's structure and ground state.", "r²SCAN leaves the 4f electron of trivalent Ce at the Fermi level, which can make an insulator a metal. A partly filled 4f shell has several states in r²SCAN, and a calculation can end in one that is up to 0.1 eV per atom above the lowest.", "r²SCAN+rVV10 can choose the wrong magnetic order, or give one to a crystal that really has none."], "caution": "Some of these results are doubtful; see the notes after them.", "values": {"gap_slope_with_pressure_meV_per_GPa": null, "gap_slope_with_log_volume_eV": null, "least_direct_gap_slope_with_log_volume_eV": null, "log_moment_slope_with_log_volume": 0.07, "hydrostatic_bulk_modulus_GPa": 37.7}, "structure": {"cell": {"a": 4.301, "c": 20.525}, "sites": [["Na", "3a", 0, 0, 0], ["Ce", "3b", 0, 0, 0.5], ["Se", "6c", 0, 0, 0.2467]], "relaxed_in": "r²SCAN+rVV10", "starting_structure": "a calculated one from the Materials Project"}, "ground_state": {"method": "r²SCAN+rVV10", "program": "our DFT code", "energy_above_hull_meV_per_atom": 0, "band_gap_eV": 0.87, "magnetic_order": "ferromagnetic", "kind_of_order_is_decided_in_this_method": false}, "repeats": [{"of": "a calculation under pressure", "report": ["Where the record gives no value, any figure that this repeat has for it isn't a value either.", "This is VASP's calculation of the response to pressure, in r²SCAN+rVV10, after the crystal was relaxed again.", "Under pressure: with 2% less and more volume (steps of 0.02 in ln V), and the shape and atoms relaxed, in the same magnetic order, the pressure changes by +0.80 and −0.72 GPa, which is a bulk modulus of 37.9 GPa.", "The r²SCAN+rVV10 gap changes by −79 meV when squeezed and by +76 meV when stretched, so dE/d ln V is 3.86 eV and dE/dP is −101.7 meV per GPa.", "The least direct gap changes by −77 meV when squeezed and by +74 meV when stretched, so its dE/d ln V is 3.80 eV and its dE/dP is −100.2 meV per GPa.", "The integral of the spin density's size, which is 0.29 μB per atom, changes by −0.14% when squeezed and by +0.13% when stretched, so d ln m/d ln V is 0.07. The net moment doesn't change.", "In our tests in r²SCAN, its moduli then differed from our DFT code's by 3 to 7%.", "To allow for noise, this repeat takes a kink 1.5 times as large as a first run would. It may leave a strained cell's shape less fully relaxed, and doesn't refine its search for the band edges."], "run_times": {"this_calculation": ["The learned potential PET-OMat, finite-difference Hessian to precondition DFT's relaxation, 4 runs (4 atoms): 8 to 14 s each on 4 vCPUs (Intel Xeon), summing to 39 s."]}}], "notes_on_the_results": {"notes": ["With 2% less and more volume (steps of 0.02 in ln V), and the shape and atoms relaxed, in the same magnetic order, the pressure changes by +0.79 and −0.72 GPa, which is a bulk modulus of 37.7 GPa. Each 1% of volume changes a by 0.24% and c by 0.52%.", "The r²SCAN+rVV10 gap changes by −78 meV when squeezed and by +44 meV when stretched. Those make no single slope. The squeezed side alone gives a dE/d ln V of 3.92 eV and the stretched side 2.21, and neither counts as a result.", "The least direct gap changes by −77 meV when squeezed and by +37 meV when stretched. Those make no single slope. The squeezed side alone gives a dE/d ln V of 3.86 eV and the stretched side 1.86, and neither counts as a result.", "The integral of the spin density's size, which is 0.29 μB per atom, changes by −0.15% when squeezed and by +0.15% when stretched, so d ln m/d ln V is 0.07. The net moment doesn't change.", "The remaining notes are on the crystal's structure and ground state.", "The magnetic order is undecided, since the lowest states are too close to rank with confidence.", "The gap depends on the order: in r²SCAN+rVV10 and on the same k-points, another state, with opposed spins and no net moment, has a gap that is 0.09 eV wider.", "Beside the open 4f shell of trivalent Ce, the gap in r²SCAN+rVV10 usually opens at the 4f levels, and one of this size was typically a third of HSE06's in our tests."]}, "run_times": {"this_property": ["Our DFT code, r²SCAN+rVV10 relaxation in a fixed cell, 5 runs (4 atoms, 392 k-points, spin-polarised): from 19 s (1 step) to 33 s (3 steps) on 16 vCPUs (AMD EPYC), summing to 2.4 min.", "Our DFT code, r²SCAN+rVV10 single point with band energies, 3 runs (4 atoms, 392 k-points, spin-polarised): from 34 s (bands at 43 k-points) to 41 s (bands at 42 k-points) on 4 vCPUs (AMD EPYC), summing to 1.9 min.", "Together these used 45 vCPU-minutes."]}}